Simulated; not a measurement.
{"formula": "BaMg(CO3)2", "space_group": "R-3", "property": "point defect", "of": {"defect": "Ba on Mg's site"}, "method": {"name": "r²SCAN supercell at one k-point, searched from several starting structures in PBEsol, corrected for its size, and set against HSE06's band edges", "program": "VASP 6.6.1, with our DFT code for the band edges and the permittivity, and pydefect 0.10.1 for the correction"}, "notes": ["Charges from +2 to −4 were calculated, in a supercell of 60 atoms whose images lie 9.5 Å apart. There, at one mean-value k-point, away from Γ, VASP relaxed 25 defect structures with PBEsol, and then, with r²SCAN, the best at each charge that the defect held. A relaxation stops, often at its first step in the second functional, once it is predicted to gain under 4 meV more in the first or 8 meV in the second, and that gain is counted. One that runs out of steps may have up to 50 meV left. The size correction (after Kumagai and Oba) uses a static permittivity of 9.2 to 12.8 by axis.", "The remaining notes are on the crystal's structure and ground state.", "The gap in r²SCAN is typically 20 to 30% too narrow, by our tests."], "caution": "Some of these results are doubtful; see the notes after them.", "structure": {"cell": {"a": 5.031, "c": 16.669}, "sites": [["Ba", "3a", 0, 0, 0], ["Mg", "3b", 0, 0, 0.5], ["C", "6c", 0, 0, 0.2395], ["O", "18f", 0.0408, 0.4908, 0.9083]], "relaxed_in": "r²SCAN", "starting_structure": "a calculated one from the Alexandria database"}, "values": {"stable_charges": null, "transition_levels": null}, "ground_state": {"method": "r²SCAN", "program": "our DFT code", "energy_above_hull_meV_per_atom": 2, "magnetic_order": "none"}, "notes_on_the_results": {"notes": ["The band edges are HSE06's, by our DFT code, 6.3 eV apart. Aligned by the mean electrostatic potential, HSE06's valence-band top lies 0.90 eV below r²SCAN's, and its conduction-band bottom 0.45 eV above r²SCAN's, whose gap is 4.90 eV with the supercell's settings. Unless it is said below, a deep level stays put while those edges move, so its depth changes by that edge's shift.", "The defect's levels aren't settled, since at a charge of −2 and −4 the whole cell rearranged. Started from the same rearrangement, the perfect supercell gains nothing that matters in PBEsol, so the rearrangement is the defect's own, and reaches too far for this cell.", "The study goes on without counting those runs of the defect, so none of the numbers below is settled. That leaves no calculated state at a charge of −4, though one there may be stable. It may lie far lower, so any formation energy below may be far too high, and any charge beyond those that were calculated is a guess. As the Fermi level rises through the gap, the defect's charge goes from +1 to 0, then −1, then −2, then −3. (+1/0) lies 0.90 eV above the valence-band top and 5.35 eV below the conduction-band bottom: its hole traps itself on and around one O (one with 1 Ba, 1 C and 1 Mg neighbours). That comes from the closed shell's own orbital, counted from the band edge, which avoids the self-interaction that spreads such a carrier. This level moves with that edge, so HSE06's shift is no part of its depth. This study doesn't try the perfect crystal, which may trap a hole as deeply by itself. (0/−1) lies 5.27 eV above the valence-band top and 0.98 eV below the conduction-band bottom. (−1/−2) lies 5.51 eV above the valence-band top and 0.75 eV below the conduction-band bottom. (−2/−3) lies 6.17 eV above the valence-band top and 0.08 eV below the conduction-band bottom.", "At a charge of 0, it has 7 O at 2.53 to 3.00 Å and 2 C at 3.00 Å, where Mg had 6 O at 2.06 Å and 2 C at 3.15 Å, and lies 0.4 Å off the site, and 3 O atoms have moved 0.7 to 0.9 Å away from the defect's site. At a charge of −1, with one unpaired electron and 47% of the atoms' spin on one C, it has 6 O at 2.52 to 2.62 Å and 1 C at 2.89 Å, where Mg had 6 O at 2.06 Å, and lies 0.4 Å off the site, and 4 O atoms have moved 0.6 to 0.8 Å off their sites. At a charge of −2, it has 6 O at 2.46 to 2.61 Å and 1 C at 2.76 Å, where Mg had 6 O at 2.06 Å, and lies 0.4 Å off the site, and 2 O atoms have moved 0.8 to 0.9 Å away from the defect's site. At a charge of −3, with one unpaired electron and 46% of the atoms' spin on one C, it has 6 O at 2.50 to 2.67 Å and 2 C at 2.79 to 2.84 Å, where Mg had 6 O at 2.06 Å, and lies 0.4 Å off the site, and 3 O atoms have moved 0.7 to 0.9 Å away from the defect's site. At a charge of +1 the defect has the trapped hole. 43% of its orbital is on one O, with 53% in all on two more O nearby. The first O's bond to C, of 1.28 Å, hardly changes, its bond to Mg, of 2.01 Å, lengthens by 0.12 Å, and its bond to Ba, of 2.77 Å, lengthens by 0.23 Å. Farther out, one O at 5.42 Å moves most, by 0.53 Å.", "Formation energy, not settled: 2.75 eV with the Fermi level in mid-gap (1.85 eV at the valence-band top and 0.94 eV at the conduction-band bottom), under the conditions of growth that favour the defect most, with chemical potentials, counted from the elements at 0 K, of −6.11 eV for Ba and −4.91 eV for Mg, in equilibrium with solid BaCO₃ from the Materials Project and solid MgCO₃ from the Materials Project. These energies put the crystal 2 meV per atom above its competing phases of other formulas, which is within the functional's error, so it is taken as level with them, which narrows the chemical potentials' range or fixes them.", "At a charge of −1 the defect can capture a hole from the valence-band top, which frees 5.27 eV. Its luminescence isn't settled, since its levels aren't, so these numbers are only for information. The atoms then move, by 6.1 amu^½ Å in mass-weighted distance, and give 2.32 eV to phonons, so the emission peaks at 2.95 eV. Of that relaxation, 0.54 eV is the correction for the cell's size, mostly for the ions' polarisation beyond it. The motion and its forces are only those within the cell. By the forces that set off that motion, the phonons' mean energy is 100 meV, and so the Huang–Rhys factor is 23. That makes the band 1.13 eV wide at half its height in the cold, and 1.16 eV at 300 K. The two states' parabolas cross 0.94 eV up, which is the classical barrier to capture without light. Any error in HSE06's gap passes into these energies.", "At a charge of 0, −2 and −4 at least one starting structure didn't settle, or rearranged the whole cell, and is left out. That near the conduction-band bottom, and at so high a charge, (−2/−3) may not lie in the gap at all, given the error of the correction for the cell's size.", "These further numbers aren't settled. States at a charge of −2 and −4 aren't counted, since the whole cell rearranged. If they are counted, then by r²SCAN's own states, at 0, −1, −2, −3 and −4, without the trapped one, (−1/−2) lies 0.94 eV below the conduction-band bottom, and (−2/−4) lies 0.02 eV below the conduction-band bottom.", "An electron that might trap itself beside it wasn't sought. This Ba has its usual valence at a charge of 0, so at −2 and −3 the last electrons may be trapped on the host's atoms beside it. Only the nearest neighbours are listed, so longer bonds may be left out.", "Another form of this crystal is 1 meV per atom lower, so this one may be unstable to a distortion that this supercell can't hold."], "on_the_method": {"known_error": "This sort of defect wasn't checked systematically, but donors' levels deeper than 0.1 eV were 0.4 eV from measured ones on average, and anion vacancies' 0.6 eV; formation energies were 0.5 eV off for Schottky and Frenkel pairs, nearly all in halides, and a like calculation of neutral oxygen vacancies was 0.8 eV off."}}, "run_times": {"this_property": ["Our DFT code, r²SCAN single point, 2 runs (10 atoms): 4 s (81 k-points) and 7 s (320 k-points) on 4 vCPUs (Intel Xeon).", "Our DFT code, HSE06 single point (10 atoms, 50 k-points): 8 s on 16 vCPUs (AMD EPYC).", "Our DFT code, r²SCAN single point with band energies (10 atoms, 196 k-points, bands at 4 k-points): 7 s on 4 vCPUs (Intel Xeon).", "Our DFT code, r²SCAN DFPT Γ-point phonons, permittivity and Born charges with their ground state (10 atoms, 81 k-points, further k-points of its own for the field's response): 10 s on 16 vCPUs (AMD EPYC).", "pydefect, finite-size charge corrections, 40 runs: 2 to 7 s each on 4 vCPUs (AMD EPYC), summing to 1.9 min.", "Its runs, timed or not, include those on the perfect crystal, and any on an element, but not those behind its hull of competing phases."]}}